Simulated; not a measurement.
{"series": "On surfaces of ZrF₄, a metal atom takes 2 Me₂amd in exchange for the surface's halide", "what_changes": "the face or the site", "about": "These values are gathered from the members' own records, and the series may have further members that aren't given here. A pair of members is compared in the methods that have both. The methods disagree on it if two put it in opposite orders, each by more than any stated margin, and it's otherwise too close to tell if one is within that margin. Signs are counted likewise. A percentage is null where the mean size is within the margin. Agreement between methods doesn't show that they're right.", "quantities": [{"quantity": "the energy to take up the last ligand from its acid, in eV", "methods_and_checks": ["A model of a step in thermal atomic layer etching. Materials and reagents are varied systematically, so this pair needn't be a known or workable etch. Each value is the energy of its equation's right side less the left, so a large positive one is a very unfavourable step. What isn't in square brackets is a gas. Each gas is the one written molecule, though some would condense or form dimers, as those of Al and Ga do strongly. Plane-wave PAW DFT, with no zero-point terms. Learned potentials proposed the structures, r²SCAN+rVV10 converged them, and any other method is a single point on those. RPBE has no dispersion term, so can put a state that dispersion binds, as it does a large adsorbed molecule, far too high. This sort missed our check against the temperatures at which chlorosilanes and TiCl₄ begin to etch fluoride powders, which tests only an order. Over 17 cases, the energy of an atom's whole removal from one flat face in r²SCAN+rVV10 put 28 of 38 like pairs (74%) in the measured order, where the mark was 75% and chance gives 50%. Those cases rest on seven slabs, and no other ligand or sort of surface was tested. With two or more ligands on the atom, one search alone can miss a far lower form. "], "members": [{"member": "β-ZrF₄(-111)", "note": "[Zr with 1 Me₂amd] + H(Me₂amd) → [Zr with 2 Me₂amd] + HF. With 2 Me₂amd, the Zr atom has moved 3.3 Å from its site, and is already partly removed. Me₂amd is N,N'-dimethylacetamidinate.", "r²SCAN+rVV10": 0.16, "HSE06-D3(BJ)": 0.24, "rev-vdW-DF2": 0.22, "RPBE": 1.95, "ωB97M-V": 0.11}, {"member": "β-ZrF₄(100)", "note": "[Zr with 1 Me₂amd] + H(Me₂amd) → [Zr with 2 Me₂amd] + HF. Me₂amd is N,N'-dimethylacetamidinate.", "r²SCAN+rVV10": 0.12, "HSE06-D3(BJ)": 0.25, "rev-vdW-DF2": 0.42, "RPBE": 2.13, "ωB97M-V": 0.14}, {"member": "β-ZrF₄(100) with one added ZrF₄ unit", "note": "[Zr with 1 Me₂amd] + H(Me₂amd) → [Zr with 2 Me₂amd] + HF. It starts from a rebuilt surface, 0.06 eV below the prepared one in r²SCAN+rVV10, in which the Zr atom has 6 F as neighbours. HSE06-D3(BJ), rev-vdW-DF2 and above all RPBE put the prepared surface below the rebuilt one, which shifts their values wherever only one side is rebuilt. With 2 Me₂amd, the Zr atom has moved 2.1 Å from its place in the rebuilt surface, and is already partly removed. Me₂amd is N,N'-dimethylacetamidinate.", "r²SCAN+rVV10": -0.12, "HSE06-D3(BJ)": -0.29, "rev-vdW-DF2": -0.13, "RPBE": 0.68, "ωB97M-V": -0.19}], "agreement": {"margin": 0.03, "all methods but RPBE": {"on_each_member's_sign": {"agree": 3, "disagree": 0}, "on_each_pair's_order": {"agree": 2, "disagree": 1}}, "all methods": {"on_each_member's_sign": {"agree": 2, "disagree": 1}, "on_each_pair's_order": {"agree": 2, "disagree": 1}}, "HSE06-D3(BJ) against r²SCAN+rVV10": {"on_each_member's_sign": {"agree": 3, "disagree": 0}, "on_each_pair's_order": {"agree": 2, "disagree": 0, "too_close_to_tell": 1}, "mean_difference": 0.0133, "mean_absolute_difference_as_percent_of_the_mean_size": 95.0, "mean_absolute_difference_in_changes_between_members_as_percent_of_their_mean_size": 107.1}, "rev-vdW-DF2 against r²SCAN+rVV10": {"on_each_member's_sign": {"agree": 3, "disagree": 0}, "on_each_pair's_order": {"agree": 2, "disagree": 1}, "mean_difference": 0.117, "mean_absolute_difference_as_percent_of_the_mean_size": 92.5, "mean_absolute_difference_in_changes_between_members_as_percent_of_their_mean_size": 110.7}, "ωB97M-V against r²SCAN+rVV10": {"on_each_member's_sign": {"agree": 3, "disagree": 0}, "on_each_pair's_order": {"agree": 2, "disagree": 0, "too_close_to_tell": 1}, "mean_difference": -0.0333, "mean_absolute_difference_as_percent_of_the_mean_size": 35.0, "mean_absolute_difference_in_changes_between_members_as_percent_of_their_mean_size": 32.1}, "RPBE against r²SCAN+rVV10": {"on_each_member's_sign": {"agree": 2, "disagree": 1}, "on_each_pair's_order": {"agree": 2, "disagree": 1}, "mean_difference": 1.53, "mean_absolute_difference_as_percent_of_the_mean_size": 1150.0, "mean_absolute_difference_in_changes_between_members_as_percent_of_their_mean_size": 432.1}}}, {"quantity": "the energy for the atom to leave with its ligands, in eV", "methods_and_checks": ["A model of a step in thermal atomic layer etching. Materials and reagents are varied systematically, so this pair needn't be a known or workable etch. Each value is the energy of its equation's right side less the left, so a large positive one is a very unfavourable step. What isn't in square brackets is a gas. Each gas is the one written molecule, though some would condense or form dimers, as those of Al and Ga do strongly. Plane-wave PAW DFT, with no zero-point terms. Learned potentials proposed the structures, r²SCAN+rVV10 converged them, and any other method is a single point on those. RPBE has no dispersion term, so can put a state that dispersion binds, as it does a large adsorbed molecule, far too high. This sort missed our check against the temperatures at which chlorosilanes and TiCl₄ begin to etch fluoride powders, which tests only an order. Over 17 cases, the energy of an atom's whole removal from one flat face in r²SCAN+rVV10 put 28 of 38 like pairs (74%) in the measured order, where the mark was 75% and chance gives 50%. Those cases rest on seven slabs, and no other ligand or sort of surface was tested. With two or more ligands on the atom, one search alone can miss a far lower form. "], "members": [{"member": "β-ZrF₄(-111)", "note": "[Zr with 2 Me₂amd] → [vacancy] + ZrF₂(Me₂amd)₂. With 2 Me₂amd, the Zr atom has moved 3.3 Å from its site, and is already partly removed.", "r²SCAN+rVV10": 3.6, "HSE06-D3(BJ)": 3.13, "rev-vdW-DF2": 2.78, "RPBE": -0.63, "ωB97M-V": 3.58}, {"member": "β-ZrF₄(100)", "note": "[Zr with 2 Me₂amd] → [vacancy] + ZrF₂(Me₂amd)₂.", "r²SCAN+rVV10": 4.49, "HSE06-D3(BJ)": 3.95, "rev-vdW-DF2": 3.2, "RPBE": -0.83, "ωB97M-V": 4.48}, {"member": "β-ZrF₄(100) with one added ZrF₄ unit", "note": "[Zr with 2 Me₂amd] → [vacancy] + ZrF₂(Me₂amd)₂. It starts from a rebuilt surface, 0.06 eV below the prepared one in r²SCAN+rVV10, in which the Zr atom has 6 F as neighbours. HSE06-D3(BJ), rev-vdW-DF2 and above all RPBE put the prepared surface below the rebuilt one, which shifts their values wherever only one side is rebuilt. With 2 Me₂amd, the Zr atom has moved 2.1 Å from its place in the rebuilt surface, and is already partly removed.", "r²SCAN+rVV10": 3.46, "HSE06-D3(BJ)": 3.18, "rev-vdW-DF2": 2.73, "RPBE": 0.17, "ωB97M-V": 3.48}], "agreement": {"margin": 0.03, "all methods but RPBE": {"on_each_member's_sign": {"agree": 3, "disagree": 0}, "on_each_pair's_order": {"agree": 2, "disagree": 1}}, "all methods": {"on_each_member's_sign": {"agree": 1, "disagree": 2}, "on_each_pair's_order": {"agree": 0, "disagree": 3}}, "HSE06-D3(BJ) against r²SCAN+rVV10": {"on_each_member's_sign": {"agree": 3, "disagree": 0}, "on_each_pair's_order": {"agree": 2, "disagree": 1}, "mean_difference": -0.43, "mean_absolute_difference_as_percent_of_the_mean_size": 11.2, "mean_absolute_difference_in_changes_between_members_as_percent_of_their_mean_size": 25.2}, "rev-vdW-DF2 against r²SCAN+rVV10": {"on_each_member's_sign": {"agree": 3, "disagree": 0}, "on_each_pair's_order": {"agree": 3, "disagree": 0}, "mean_difference": -0.947, "mean_absolute_difference_as_percent_of_the_mean_size": 24.6, "mean_absolute_difference_in_changes_between_members_as_percent_of_their_mean_size": 54.4}, "ωB97M-V against r²SCAN+rVV10": {"on_each_member's_sign": {"agree": 3, "disagree": 0}, "on_each_pair's_order": {"agree": 3, "disagree": 0}, "mean_difference": -0.00333, "mean_absolute_difference_as_percent_of_the_mean_size": 0.4, "mean_absolute_difference_in_changes_between_members_as_percent_of_their_mean_size": 3.9}, "RPBE against r²SCAN+rVV10": {"on_each_member's_sign": {"agree": 1, "disagree": 2}, "on_each_pair's_order": {"agree": 0, "disagree": 3}, "mean_difference": -4.28, "mean_absolute_difference_as_percent_of_the_mean_size": 111.2, "mean_absolute_difference_in_changes_between_members_as_percent_of_their_mean_size": 197.1}}}, {"quantity": "the energy of the whole removal from this site, in eV", "methods_and_checks": ["A model of a step in thermal atomic layer etching. Materials and reagents are varied systematically, so this pair needn't be a known or workable etch. Each value is the energy of its equation's right side less the left, so a large positive one is a very unfavourable step. What isn't in square brackets is a gas. Each gas is the one written molecule, though some would condense or form dimers, as those of Al and Ga do strongly. Plane-wave PAW DFT, with no zero-point terms. Learned potentials proposed the structures, r²SCAN+rVV10 converged them, and any other method is a single point on those. RPBE has no dispersion term, so can put a state that dispersion binds, as it does a large adsorbed molecule, far too high. This sort missed our check against the temperatures at which chlorosilanes and TiCl₄ begin to etch fluoride powders, which tests only an order. Over 17 cases, the energy of an atom's whole removal from one flat face in r²SCAN+rVV10 put 28 of 38 like pairs (74%) in the measured order, where the mark was 75% and chance gives 50%. Those cases rest on seven slabs, and no other ligand or sort of surface was tested. With two or more ligands on the atom, one search alone can miss a far lower form. "], "members": [{"member": "β-ZrF₄(-111)", "note": "[surface] + 2 H(Me₂amd) → [vacancy] + ZrF₂(Me₂amd)₂ + 2 HF.", "r²SCAN+rVV10": 3.57, "HSE06-D3(BJ)": 3.12, "rev-vdW-DF2": 2.91, "RPBE": 1.94, "ωB97M-V": 3.48}, {"member": "β-ZrF₄(100)", "note": "[surface] + 2 H(Me₂amd) → [vacancy] + ZrF₂(Me₂amd)₂ + 2 HF.", "r²SCAN+rVV10": 4.28, "HSE06-D3(BJ)": 3.8, "rev-vdW-DF2": 3.45, "RPBE": 2.06, "ωB97M-V": 4.23}, {"member": "β-ZrF₄(100) with one added ZrF₄ unit", "note": "[surface] + 2 H(Me₂amd) → [vacancy] + ZrF₂(Me₂amd)₂ + 2 HF. It starts from a rebuilt surface, 0.06 eV below the prepared one in r²SCAN+rVV10, in which the Zr atom has 6 F as neighbours. HSE06-D3(BJ), rev-vdW-DF2 and above all RPBE put the prepared surface below the rebuilt one, which shifts their values wherever only one side is rebuilt.", "r²SCAN+rVV10": 2.93, "HSE06-D3(BJ)": 2.24, "rev-vdW-DF2": 2.09, "RPBE": 0.54, "ωB97M-V": 2.85}], "agreement": {"margin": 0.03, "all methods but RPBE": {"on_each_member's_sign": {"agree": 3, "disagree": 0}, "on_each_pair's_order": {"agree": 3, "disagree": 0}}, "all methods": {"on_each_member's_sign": {"agree": 3, "disagree": 0}, "on_each_pair's_order": {"agree": 3, "disagree": 0}}, "HSE06-D3(BJ) against r²SCAN+rVV10": {"on_each_member's_sign": {"agree": 3, "disagree": 0}, "on_each_pair's_order": {"agree": 3, "disagree": 0}, "mean_difference": -0.54, "mean_absolute_difference_as_percent_of_the_mean_size": 15.0, "mean_absolute_difference_in_changes_between_members_as_percent_of_their_mean_size": 17.8}, "rev-vdW-DF2 against r²SCAN+rVV10": {"on_each_member's_sign": {"agree": 3, "disagree": 0}, "on_each_pair's_order": {"agree": 3, "disagree": 0}, "mean_difference": -0.777, "mean_absolute_difference_as_percent_of_the_mean_size": 21.6, "mean_absolute_difference_in_changes_between_members_as_percent_of_their_mean_size": 13.3}, "ωB97M-V against r²SCAN+rVV10": {"on_each_member's_sign": {"agree": 3, "disagree": 0}, "on_each_pair's_order": {"agree": 3, "disagree": 0}, "mean_difference": -0.0733, "mean_absolute_difference_as_percent_of_the_mean_size": 2.0, "mean_absolute_difference_in_changes_between_members_as_percent_of_their_mean_size": 3.0}, "RPBE against r²SCAN+rVV10": {"on_each_member's_sign": {"agree": 3, "disagree": 0}, "on_each_pair's_order": {"agree": 3, "disagree": 0}, "mean_difference": -2.08, "mean_absolute_difference_as_percent_of_the_mean_size": 57.9, "mean_absolute_difference_in_changes_between_members_as_percent_of_their_mean_size": 56.3}}}]}